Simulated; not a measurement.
{"formula": "Ge8Te7Se", "space_group": "R3m", "property": "point defect", "of": {"defect": "interstitial Se"}, "method": {"name": "HSE06 supercell at one k-point, with the atoms held where r²SCAN+rVV10 left them after a search in PBEsol, and corrected for its size", "program": "VASP 6.6.1, with our DFT code for the band gap and the permittivities, and pydefect 0.10.1 for the correction", "known_error": "This sort of defect wasn't checked systematically, but donors' levels deeper than 0.1 eV were 0.3 eV from measured ones on average, and anion vacancies' 0.5 eV."}, "notes": ["Charges from 0 to −2 were calculated, in a supercell of 64 atoms whose images lie 12.0 Å apart. There, at one mean-value k-point, away from Γ, VASP relaxed nine defect structures with PBEsol, and then, with r²SCAN+rVV10, the best at each charge that the defect held. A relaxation stops, often at its first step in the second functional, once it is predicted to gain under 4 meV more in the first or 8 meV in the second, and that gain is counted. One that runs out of steps may have up to 50 meV left. The size correction (after Kumagai and Oba) uses a static permittivity of 32 to 88 by axis, from our DFT code's perturbation theory with r²SCAN. That functional gives this crystal a direct gap of only 0.50 eV, so the permittivity is a rough one, from a coarse k-mesh that avoids the points of high symmetry.", "Only its likeliest places were calculated, so a lower one may have been missed. Only the nearest neighbours are listed, so longer bonds may be left out."], "caution": "The crystal's structure or ground state is in some doubt; see the notes after the results.", "structure": {"cell": {"a": 8.284, "c": 21.624}, "sites": [["Ge", "3a", 0, 0, 0], ["Ge", "3a", 0, 0, 0.4993], ["Ge", "9b", 0.1585, 0.8415, 0.8318], ["Ge", "9b", 0.1654, 0.8346, 0.334], ["Te", "3a", 0, 0, 0.2663], ["Te", "9b", 0.1665, 0.8335, 0.0991], ["Te", "9b", 0.1666, 0.8334, 0.5991], ["Se", "3a", 0, 0, 0.7716]], "relaxed_in": "r²SCAN+rVV10", "starting_structure": "an ordered model of a disordered alloy, made by putting other elements into a structure from the Materials Project or the Crystallography Open Database and relaxing it with the learned potential PET-OMat"}, "values": {"host_band_gap_eV": 0.62, "stable_charges": [0], "further_charges_may_be_stable": true, "transition_levels": []}, "ground_state": {"method": "r²SCAN+rVV10", "program": "our DFT code", "energy_above_hull_meV_per_atom": 37, "magnetic_order": "none"}, "notes_on_the_results": {"notes": ["VASP then ran HSE06 on three of the defect's structures and on the perfect cell, with the atoms held. Those are the states that were stable in r²SCAN or might become so, and the hybrid hasn't tested any other charge. The valence-band top is the perfect cell's highest level, moved by r²SCAN's step from its k-point to the true top, and the gap of 0.6 eV is HSE06's by our DFT code. These values leave out spin–orbit coupling, which narrows the ground state's gap by 0.08 eV.", "The defect is neutral at every Fermi level, with no level found in the gap. No positive state was found to be stable in the gap. No negative state was found to be stable in the gap (though the crossing (0/−2) lies only 0.21 eV inside the conduction band).", "Counting from the valence-band top, the study from r²SCAN+rVV10's energies, in the same gap, has no level in the gap.", "At a charge of 0, it has 1 Te at 2.43 Å and 3 Ge at 2.62 to 2.72 Å, and one Te atom has moved 1.1 Å away from it.", "No run was made at a positive charge, since the search stops where PBEsol shows no level of the defect's own for more holes, so such a state isn't ruled out.", "The remaining notes are on the crystal's structure and ground state.", "In r²SCAN+rVV10, a gap as narrow as this crystal's is often half the real one, or less."]}, "run_times": {"this_property": ["Our DFT code, r²SCAN single point (16 atoms, 3×3×3 k-mesh): 13 s on 4 vCPUs (Intel Xeon 6975P-C).", "Our DFT code, r²SCAN single point (16 atoms, 98 k-points): 8 s on 16 vCPUs (AMD EPYC).", "Our DFT code, r²SCAN single point with band energies (16 atoms, 4×4×4 k-mesh, bands at 51 k-points): 17 s on 16 vCPUs (AMD EPYC).", "Our DFT code, r²SCAN single point with band energies, 4 runs (16 atoms, 4×4×4 k-mesh): from 19 s (bands at 4 k-points) to 55 s (bands at 25 k-points) on 4 vCPUs (Intel Xeon), summing to 2.6 min.", "Our DFT code, HSE06 single point with band energies (16 atoms, 50 k-points, bands at 3 k-points): 10 min on 16 vCPUs (Intel Xeon).", "Our DFT code, r²SCAN DFPT permittivity and Born charges with their ground state (16 atoms, 25 k-points): 45 min on 4 vCPUs (Intel Xeon Platinum 8488C).", "Our DFT code, r²SCAN DFPT Γ-point phonons with their ground state (16 atoms, 25 k-points): 39 min on 16 vCPUs (Intel Xeon).", "pydefect, finite-size charge corrections, 8 runs: 2 to 4 s each on 4 vCPUs, summing to 24 s.", "Its runs, timed or not, include those on the perfect crystal, and the semilocal search for the defect's structures."]}}